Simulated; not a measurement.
{"formula": "Cs3Na2I3Cl2", "space_group": "I4/mmm", "property": "refractive index and optical absorption", "method": {"name": "r²SCAN with spin–orbit coupling, by independent particles, with the shift that would give HSE06's gap without the coupling, and without excitons, local fields or phonons", "program": "dft", "known_error": "In our tests it missed 15 measured gaps of compounds of Tl, Pb or Bi by 0.4 eV on average, mostly too low, and eight refractive indices were 4% too high."}, "notes": ["Each transition is smeared by 0.1 eV, which limits how well an onset is placed.", "The onsets rest on HSE06's gap, which is too narrow in such halides, and leave out excitons, which lower a real edge and so take back part of that error. In our tests on five, that gap lay from 1.5 eV under the measured edge of absorption to 0.3 above it.", "The remaining notes are on the crystal's structure and ground state.", "The gap of a halide in r²SCAN+rVV10 is typically 25 to 35% too narrow, by our tests.", "With spin–orbit coupling a gap in r²SCAN+rVV10 is usually too narrow, so it needn't be nearer the real one than the gap without."], "structure": {"cell": {"a": 5.348, "c": 29.375}, "sites": [["Cs", "2a", 0, 0, 0], ["Cs", "4e", 0, 0, 0.3614], ["Na", "4e", 0, 0, 0.2284], ["I", "2b", 0, 0, 0.5], ["I", "4e", 0, 0, 0.1259], ["Cl", "4d", 0, 0.5, 0.25]], "relaxed_in": "r²SCAN+rVV10", "starting_structure": "a calculated one from the Alexandria database"}, "values": {"refractive_index_at_long_wavelengths": 1.69, "electronic_permittivity": 2.84, "refractive_index_at_589_nm": 1.72, "birefringence_at_long_wavelengths": 0.006, "birefringence_at_589_nm": 0.006, "abbe_number": 29, "onset_of_direct_absorption_at_1_per_μm_eV": 4.73, "onset_above_band_gap_eV": 0.3, "onset_of_direct_absorption_at_10_per_μm_eV": 5.51, "direct_absorption_at_589_nm_per_μm": 0, "efficiency_of_an_ideal_solar_cell_0.5_μm_thick_by_direct_absorption_percent": 0.0}, "ground_state": {"method": "r²SCAN+rVV10", "program": "dft", "energy_above_hull_meV_per_atom": 70, "magnetic_order": "none"}, "notes_on_the_results": {"notes": ["Every transition is moved up by 0.39 eV, which without the coupling would make the least direct gap 4.75 eV, as in HSE06. The coupling narrows r²SCAN's least direct gap by 0.31 eV, to 4.04 eV, which the shift makes 4.43 eV. It narrows r²SCAN's band gap by 0.31 eV, and the same change turns the 4.75 eV in HSE06 into 4.43 eV.", "Direct absorption that is under 1 per μm, but can still matter in a thick piece, begins at the least direct gap of 4.43 eV.", "The polarisations' onsets lie close together: their spread, from where one reaches 1 per μm to where all do, is 0.07 eV.", "Up to 11 eV, the mean ε₂, smoothed by 0.1 eV, has a peak of 3.9 at 7.8 eV.", "Without the coupling, by the same functional and shift, absorption would reach 1 per μm at 5.02 eV, which is 0.27 eV above its band gap of 4.75 eV; the index at 589 nm would be 1.72; the Abbe number would be 29.7; a film's efficiency would be 0.0%."]}, "run_times": {"this_property": ["r²SCAN single point, 2 runs (10 atoms): 9 s (25 k-points) and 20 s (100 k-points) on 4 vCPUs (Intel Xeon).", "r²SCAN single point with band energies, 2 runs (10 atoms, 25 k-points): 16 s (bands at 6 k-points) and 21 s (bands at 29 k-points) on 4 vCPUs (Intel Xeon).", "HSE06 single point with band energies (10 atoms, 25 k-points, bands at 4 k-points): 18 s on 16 vCPUs (Intel Xeon).", "r²SCAN+SOC single point with band energies (10 atoms, 25 k-points, with a search for the band edges over many further k-points): 9 s on 16 vCPUs (Intel Xeon).", "r²SCAN+SOC single point with independent-particle optics (10 atoms, 49 k-points, 3,136-point k-mesh for the optics, 250 bands): 9.5 min on 16 vCPUs (Intel Xeon).", "r²SCAN single point with independent-particle optics (10 atoms, 49 k-points, 3,136-point k-mesh for the optics, 125 bands): 54 s on 16 vCPUs (Intel Xeon).", "r²SCAN single point with independent-particle optics (10 atoms, 49 k-points, 125 bands, k·p interpolation between the k-points): 56 s on 4 vCPUs (Intel Xeon).", "Together these used 3.0 vCPU-hours."]}}